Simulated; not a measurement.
{"formula": "CoRhF6", "space_group": "C2", "property": "magnetic ground state among collinear orders", "method": {"name": "r²SCAN+U (U = 2.3 eV on Co)", "program": "dft", "known_error": "On oxides and halides with a U in our tests, it told rightly whether a magnet has a net moment or is an antiferromagnet in 158 of 184, missed measured ordered moments by 0.3 μB on average, and gave an order to 10 of 11 that really have none. Its competing phases and elements may have used any of our builds. Put on one zero, their energies agreed within 0.13 meV per atom in nine of ten, but about one magnetic run in fifty ended in another state."}, "notes": ["The moments are spins alone, and a site's is that within a sphere whose radius is about 0.4 of its atom's shortest bond. That holds only a third to three quarters of a 4d or 5d ion's spin.", "A label such as F1 counts that element's sites, in the structure's order.", "The crystal's structure is within 0.1 Å of space group P312.", "With a U, an order of the d orbitals can distort a crystal far more than it really does."], "caution": "Some of these results are doubtful; see the notes after them.", "values": {"magnetic_order": "ferromagnetic", "kind_of_order_is_decided_in_this_method": true, "net_moment_μB_per_formula_unit": 4.0, "magnetisation_T": 0.5, "site_moments_μB": {"Co": 2.72, "Rh": 0.54, "F1": 0.09, "F3": 0.03, "F2": 0.08}, "list_of_orders": [{"order": "parallel spins", "energy_meV_per_magnetic_atom": 0}, {"order": "spins opposed in 2/3 of the Co–Rh pairs at 3.62 Å, none of the Rh–Rh pairs at 4.59 Å and 2/3 of the Co–Co pairs at 4.85 Å", "energy_meV_per_magnetic_atom": 2.7}, {"order": "spins opposed in 1/3 of the Co–Rh pairs at 3.62 Å, none of the Rh–Rh pairs at 4.59 Å and 2/3 of the Co–Co pairs at 4.85 Å", "energy_meV_per_magnetic_atom": 7.7}, {"order": "Co opposed to Rh (spins opposed in all of the Co–Rh pairs at 3.62 Å, none of the Rh–Rh pairs at 4.59 Å and none of the Co–Co pairs at 4.85 Å)", "energy_meV_per_magnetic_atom": 34}]}, "structure": {"cell": {"a": 4.835, "b": 8.394, "c": 4.635, "beta": 90.15}, "sites": [["Co", "2a", 0, 0, 0], ["Rh", "2b", 0, 0.6669, 0.5], ["F", "4c", 0.1551, 0.829, 0.2585], ["F", "4c", 0.1587, 0.508, 0.2545], ["F", "4c", 0.1741, 0.167, 0.2508]], "relaxed_in": "r²SCAN+U (U = 2.3 eV on Co)", "starting_structure": "a calculated one from the Alexandria database"}, "ground_state": {"method": "r²SCAN+U", "program": "dft", "energy_above_hull_meV_per_atom": 10}, "notes_on_the_results": {"notes": ["By their coarse meshes of k-points, the list's energies can be several meV off.", "The crystal's relaxation began in space group P312 with 8 atoms in the primitive cell, and didn't keep that symmetry.", "Another structure of this formula, one built by analogy with a form of NiRhF₆, in space group P-1, lies 8 meV per atom below the crystal.", "This is the lowest state found from 13 collinear starts. The list's distances and energies, per Co or Rh atom, are from rougher runs with fewer k-points, on the structure to which parallel spins first relaxed. With the two compared states relaxed and with the full k-points, the best other state lies 4.4 meV per Co or Rh atom higher. The list leaves out further states, from +9.1 up.", "Parallel spins gain 15.4 meV per Co or Rh atom on leaving the crystal's symmetry, under which the electrons share a degenerate level's orbitals equally. That comes from filling some of those orbitals rather than others, together with the distortion, and mostly from the filling if the atoms hardly move.", "The electrons with a U may settle in several states, and this is the lowest that a search found in this cell. The orbitals with a U have less symmetry than the starting structure, and the atoms were free to follow.", "The crystal has moments on Rh, which has no U, and in our tests on such compounds so narrow a gap in r²SCAN+U was typically a seventh of HSE06's.", "The ground state leaves out spin–orbit coupling, which is strong on Rh, and can change or remove the moments, and with them the order and any gap."]}}